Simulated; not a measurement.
{"formula": "LuMg2", "space_group": "P6_3/mmc", "property": "phonon-limited electrical resistivity", "method": {"name": "Harmonic phonons and their coupling to the electrons by linear response in r²SCAN, without spin–orbit coupling, and then the Boltzmann equation, whose result our own script scales to the converged plasma energy", "program": "dft", "known_error": "In our tests it gave 0.35 to 1.6 times the measured resistivities of 37 compounds, and typically 0.85 times."}, "notes": ["The mesh of phonons stands for a supercell 12 Å wide. The electrons' smearing of 0.4 eV, with which the phonons were calculated, can hide a weak charge-density wave. For the sums over the Fermi surface, the phonons and their coupling were interpolated onto a much denser mesh.", "The resistivity that is given without an axis is the inverse of the conductivity's mean over directions, the mean free path is a mean too, and the plasma energy a root mean square.", "The mean free path isn't scaled to the converged plasma energy, and its convergence with the mesh for the Fermi surface wasn't checked. With an eighth of the points on the mesh for the Fermi surface, the resistivity comes out within 1%, and the wire's differs by under 1%. The full mesh's density of states is within 3% of the converged one. The phonons' own mesh wasn't refined.", "In our tests on 20 superconductors, λ in r²SCAN was typically 1.5 times the value inferred from experiment."], "values": {"resistivity_300K_microohm_cm": 25, "resistivity_by_axis_300K_microohm_cm": {"a": 24, "c": 27}, "resistivity_rise_300K_percent_per_K": 0.35, "resistivity_77K_microohm_cm": 4.7, "resistivity_of_8nm_wire_along_best_of_three_axes_300K_microohm_cm": 40, "current_weighted_mean_free_path_300K_nm": 6.2, "drude_lifetime_300K_fs": 12, "electronic_thermal_conductivity_by_wiedemann_franz_300K_W_per_m_K": 29, "plasma_energy_eV": 4.0, "plasma_energy_by_axis_eV": {"a": 4.0, "c": 3.9}, "root_mean_square_fermi_speed_1e6_m_per_s": 0.43, "states_of_both_spins_at_fermi_level_per_eV_per_atom": 0.79, "electron_phonon_coupling_lambda": 0.32, "transport_electron_phonon_coupling": 0.33, "phonon_energy_below_which_half_of_the_transport_coupling_lies_meV": 8.9, "phonon_energy_below_which_half_of_the_resistivity_at_77K_lies_meV": 8.5}, "structure": {"cell": {"a": 5.947, "c": 9.685}, "sites": [["Lu", "4f", "1/3", "2/3", 0.0628], ["Mg", "2a", 0, 0, 0], ["Mg", "6h", 0.829, 0.658, 0.25]], "relaxed_in": "r²SCAN", "starting_structure": "a calculated one from the Open Quantum Materials Database"}, "ground_state": {"method": "r²SCAN", "program": "dft", "energy_above_hull_meV_per_atom": 0, "magnetic_order": "none"}, "notes_on_the_results": {"notes": ["In μΩ cm, the resistivity is 1207 times the transport coupling, λ_tr, over the square of the plasma energy in eV, times 0.97 for how fully 300 K excites the phonons, and times 1.01 for the rest: the current favours the states that scatter least, and the bands change within kT of the Fermi level. The rise with temperature and the value at 77 K are by Ziman's formula, which at 77 K lay 10 to 80% above the full Boltzmann equation in our tests.", "The wire is a square one along a, the best of three directions at right angles, whose walls scatter every electron diffusely. Wires in other directions may differ: in our two tests on cubic metals, they gave up to 7% more in NiAl, and about twice as much in ReO₃."]}, "run_times": {"this_property": ["r²SCAN single point, 2 runs (12 atoms): 6 s (48 k-points) and 19 s (405 k-points) on 4 vCPUs (AMD EPYC).", "r²SCAN relaxation (12 atoms, 196 k-points, 2 steps): 7 s on 16 vCPUs (AMD EPYC).", "r²SCAN DFPT electron–phonon coupling with its ground state, Boltzmann resistivity and Eliashberg equations (12 atoms, 6×6×6 k-mesh, 2×2×2 q-mesh, 14×14×14 fine k- and q-mesh): 22 min on 60 vCPUs (Intel Xeon).", "Together these used 22 vCPU-hours."]}}